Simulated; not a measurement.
{"step": "CH3NH* → CH3* + NH*", "face": "Mo₅Si₃(110)", "about": "Part of a network of reactions for the thermal atomic layer deposition of Mo5Si3 on itself. The slab was cut from the crystal at rev-vdW-DF2's lattice (a = 9.661, c = 4.905 Å), and is 6.8 Å thick, with its lowest 39% of atoms held and Si outermost. In rev-vdW-DF2 it had the lowest surface energy of 18 endings of 3 low-index faces that aren't polar, each in its smallest cell, at chemical potentials midway between those of the film's equilibria with its two neighbouring solids. In rev-vdW-DF2's tests of this slab with Cl, CO and an adatom, a finer k-mesh than the energies' moved an energy of adsorption by up to 0.01 eV (0.7%), a wider cell (where the site was the same) by 0.010 eV (0.5%), and more held layers by 0.11 eV (5.8%), where the percentages are of those energies' mean size.", "method": "Plane-wave PAW DFT in our DFT code. rev-vdW-DF2 made the structures and vibrations, from starts that learned potentials proposed, and r²SCAN+rVV10, optB88-vdW and RPBE are single points on those structures. optB88-vdW is close kin to rev-vdW-DF2, so their agreement shows little, and RPBE has no dispersion, so it binds large fragments too weakly. A star marks what is adsorbed. Each fragment is alone in its cell on a clean face, where a film that grows is crowded and rough. Energies are electronic, with no zero-point energy unless they say so. The slab is Mo30Si24, with its lowest 21 atoms held, in a cell of 1.01 nm² by 22.5 Å, with a dipole correction. Its k-mesh is 2×2 shifted for structures and 3×3 for energies, which are extrapolated from a Gaussian smearing of 0.2 eV. Each energy had a search for lower electronic states. rev-vdW-DF2's also tested for a magnet, and the other methods have spin only where it found one. Wavenumbers are with the slab held still, so by the reduced mass the stretch of a bond to one of its atoms is too low, by up to about half where that atom is much the lighter. Reactants and products are each at their lowest found, and apart, from runs that aren't among those timed here. Atoms count as bonded within 1.22 times the sum of their covalent radii plus 0.1 Å, and hollows of different stacking aren't told apart.", "search": "The learned potential PET-MAD began 18 scans and 40 guesses with the bonds half made, and refined the lowest, which it also tried at 24 other places. Another learned potential climbed from 32 copies of the lowest tops. DFT tried 3 of the lowest paths, and a lower one may exist. Moves between sites and conformers are taken to be faster than the step. One calculator jumped between all these structures, which is the likely cause of any warning on its trajectory's energy.", "known_errors": ["Against 15 barriers of small molecules on Ru, Rh, Ir and NiAl, derived from measurements (three are those of functionals that match molecular beams, one of them RPBE), the mean absolute error was 0.41 eV (46% of the mean size) in rev-vdW-DF2, 0.50 (55%) in r²SCAN+rVV10, 0.35 (39%) in optB88-vdW and 0.16 (18%) in RPBE. On average rev-vdW-DF2 put the 7 from the gas 0.56 eV (77%) too low, the 5 splittings on the surface 0.29 eV (31%) too low and the 3 recombinations 0.28 eV (22%) too high. In rev-vdW-DF2, 29 differences between them of over 0.2 eV (0.87 on average) were 58% off, and 86% had the right sign. So rev-vdW-DF2 missed our pass mark (0.2 eV and 25%, with differences under 50% off and 85% right in sign). RPBE met it. Trends between faces are barely tested. No measured case had a halogen, a precursor or a large ligand, or was on Mo or a silicide.", "A random 162 steps were searched again on PET-MAD alone, about three times as hard and from another seed. In rev-vdW-DF2 its top was over 0.1 eV lower (about 14% of a typical barrier) in 24, and that much higher in 11. Only 10 of the lower ones were converged saddles that lead to the products, and those were at most 0.5 eV lower.", "As a test of the program alone, VASP made r²SCAN+rVV10 single points on the same structures for 1099 steps of smaller fragments without spin. Its barriers differed from our DFT code's by a mean 0.004 eV (0.6% of their mean size), and by at most 0.03."], "outcome": "The top is a saddle that was converged on DFT's forces, with a negative curvature along its mode. DFT relaxations from its two sides gave the structures before and after it. Those could stop at 0.05 eV/Å, so either may be a shelf and no true minimum.", "top_above_the_reactants_eV": {"rev-vdW-DF2": 2.4, "r²SCAN+rVV10": 2.56, "optB88-vdW": 2.41, "RPBE": 2.49, "range": "0.16 eV, 6% of their mean size (0.16 eV without RPBE)"}, "reaction_energy_eV": {"rev-vdW-DF2": -0.4, "r²SCAN+rVV10": -0.49, "optB88-vdW": -0.37, "RPBE": -0.23, "range": "0.26 eV, 70% of their mean size (0.12 eV without RPBE)", "signs": "agree"}, "rates": {"about": "By transition-state theory, at kT/h over the highest in free energy of the top and the two sides, with no tunnelling, diffusion or count of equivalent paths. Where two fragments meet, a constant is per site, and is to be multiplied by both coverages. The adsorbate's atoms vibrate harmonically on a rigid slab, with imaginary modes and those under 50 cm⁻¹ raised to that, which understates the entropy of what is loosely bound.", "°C": [200, 300, 400], "forward": {"rev-vdW-DF2_zero_point_change_to_the_top_eV": -0.15, "rev-vdW-DF2_prefactor_over_the_top_at_300_°C_per_s": "2.1e+13", "log10_rate_constant_per_s": {"rev-vdW-DF2": [-10.8, -6.5, -3.5], "r²SCAN+rVV10": [-12.5, -7.9, -4.6], "optB88-vdW": [-10.9, -6.6, -3.5], "RPBE": [-11.8, -7.3, -4.1], "range": [1.7, 1.4, 1.1], "range_without_RPBE": [1.7, 1.4, 1.1]}}, "backward": {"rev-vdW-DF2_zero_point_change_to_the_top_eV": -0.02, "rev-vdW-DF2_prefactor_over_the_top_at_300_°C_per_s": "4.3e+13", "log10_rate_constant_per_s": {"rev-vdW-DF2": [-16.0, -10.8, -7.1], "r²SCAN+rVV10": [-18.7, -13.0, -9.0], "optB88-vdW": [-15.8, -10.6, -6.9], "RPBE": [-15.2, -10.1, -6.5], "range": [3.5, 2.9, 2.5], "range_without_RPBE": [2.9, 2.4, 2.1]}}}, "in_rev-vdW-DF2": {"apart": {"CH3NH*": "N to 2 Mo", "CH3*": "C to 2 Mo; H to 1 Mo", "NH*": "N to 2 Mo and 1 Si"}, "along_the_path": {"before": {"eV_against_the_top_on_the_structures_mesh": -2.31, "parting_C1–N5_Å": 1.47, "bonded": "N to 2 Mo"}, "top": {"eV_against_the_top_on_the_structures_mesh": 0.0, "parting_C1–N5_Å": 2.09, "bonded": "N to 2 Mo"}, "after": {"eV_against_the_top_on_the_structures_mesh": -1.79, "parting_C1–N5_Å": 2.69, "bonded": "C to 1 Mo; N to 2 Mo and 1 Si"}}, "at_the_top": {"bonds_to_the_slab_Å": {"N5–Mo(s)": [2.01, 2.04]}, "own_bonds_Å": {"C1–H2": 1.09, "C1–H3": 1.09, "C1–H4": 1.09, "N5–H6": 1.02}, "bader_charge_e": -0.68, "bader_charges_e": {"C1": -0.11, "H2": 0.05, "H3": 0.05, "H4": 0.04, "N5": -1.09, "H6": 0.39}, "work_function_eV": {"clean": 4.92, "with_it": 4.44}, "d_band_centre_of_the_bonded_atoms_when_clean_eV": -0.32, "largest_move_of_a_slab_atom_Å": 0.25, "wavenumbers_cm-1": "662i 101 142 210 223 390 520 636 703 732 922 1051 1365 1388 2966 3090 3124 3371", "structure_Å": "C1 0.00 0.00 1.75; H2 0.37 -1.00 1.48; H3 0.81 0.65 2.08; H4 -0.89 -0.01 2.37; N5 -0.49 1.58 0.48; H6 -0.94 2.04 1.28; Mo(s) 0.86 2.21 -0.91; Mo(s) -0.98 0.09 -0.77"}}, "run_times": ["a search for a fragment's poses with the learned potential PET-MAD (60 atoms): 159 s on 16 vCPUs (AMD EPYC).", "a search for a step's saddles with the learned potential PET-MAD (60 atoms): 432 s on 16 vCPUs (AMD EPYC).", "rev-vdW-DF2 search for a saddle and its ends in our DFT code, with the learned potential PET-MAD choosing the steps, 2 runs (60 atoms): 327 to 722 s each on 16 vCPUs (AMD EPYC, Intel Xeon).", "rev-vdW-DF2 relaxation of a slab in our DFT code (54 atoms): 20 s on 16 vCPUs (AMD EPYC).", "rev-vdW-DF2 single point on a slab in our DFT code, with a search for lower electronic states, 3 runs (54 to 60 atoms): 14 to 948 s each on 16 vCPUs (AMD EPYC, Intel Xeon).", "r²SCAN+rVV10 single point on a slab in our DFT code, with a search for lower electronic states, 2 runs (54 to 60 atoms): 79 to 105 s each on 16 vCPUs (Intel Xeon).", "optB88-vdW single point on a slab in our DFT code, with a search for lower electronic states, 2 runs (54 to 60 atoms): 19 to 176 s each on 16 vCPUs (AMD EPYC, Intel Xeon).", "RPBE single point on a slab in our DFT code, with a search for lower electronic states, 2 runs (54 to 60 atoms): 16 to 26 s each on 16 vCPUs (AMD EPYC).", "searches for saddles and their ends with a learned potential, and not DFT (60 atoms): 22 s on one shared H100.", "rev-vdW-DF2 force constants of an adsorbate by finite differences in our DFT code (60 atoms): 586 s on 16 vCPUs (Intel Xeon)."]}